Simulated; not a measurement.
{"formula": "TiNi2Au", "space_group": "Pmmn", "property": "relaxed structure and formation energy", "method": {"name": "r²SCAN", "program": "our DFT code", "known_error": "On alloys and other crystals with few anions or none in our tests, it missed measured formation enthalpies by 0.05 eV per atom and volumes by 1.5% on average. Its competing phases and elements may have used any of our builds. Put on one zero, their energies agreed within 0.13 meV per atom in nine of ten, but about one magnetic run in fifty ended in another state."}, "notes": ["A learned potential took the relaxation's first steps, and DFT finished it. No distortion of lower symmetry was looked for, except any that an order of spins or orbitals brings, so the crystal may be unstable against one.", "The values with spin–orbit coupling rest on a further run, with no atom moved. All the others leave it out. In our tests on six compounds, our DFT code and VASP differed by 0.01 eV per atom on average in the coupling's effect on the formation energy.", "The hull is built from a list of measured and predicted phases of these elements, in the same method. Most of those were relaxed by a learned potential and then loosely by DFT, which in a few left the potential's cell as it was.", "In our tests the cohesive energies of 22 transition metals missed by 0.4 eV per atom on average, and a compound carries its elements' errors in proportion.", "The states at the Fermi level are averaged over about 0.1 eV.", "The formation energy is relative to ω-Ti (lower in r²SCAN than its usual form), ferromagnetic fcc Ni and fcc Au.", "Our list of phases has no other structure of this formula, so none was compared."], "structure": {"origin_choice": 2, "cell": {"a": 4.343, "b": 5.369, "c": 4.533}, "sites": [["Ti", "2a", 0.25, 0.25, 0.186], ["Ni", "4e", 0.25, 0.0019, 0.6677], ["Au", "2b", 0.25, 0.75, 0.1795]], "relaxed_in": "r²SCAN", "before_relaxation": {"source": "a calculated one from the Alexandria database", "space_group": "Pmmn", "origin_choice": 2, "cell": {"a": 4.389, "b": 5.42, "c": 4.588}, "sites": [["Ti", "2a", 0.25, 0.25, 0.1863], ["Ni", "4e", 0.25, 0.0011, 0.6678], ["Au", "2b", 0.25, 0.75, 0.1779]]}}, "values": {"formation_energy_eV_per_atom": -0.356, "energy_above_hull_meV_per_atom": 79, "cohesive_energy_eV_per_atom": 4.71, "band_gap_eV": 0.0, "states_at_fermi_level_per_eV_per_atom": 0.56, "unenhanced_sommerfeld_coefficient_mJ_per_K2_per_mol_of_atoms": 1.31, "density_g_per_cm3": 11.38, "volume_Å3_per_atom": 13.21, "magnetic_order": "none", "formation_energy_with_spin_orbit_eV_per_atom": -0.38, "band_gap_with_spin_orbit_eV": 0.0, "states_at_fermi_level_with_spin_orbit_per_eV_per_atom": 0.57, "dimensions_of_bonding": 3, "is_polar": false, "nearest_neighbours_Å": {"Ti–Ni": 2.56, "Ni–Au": 2.59}, "neighbours": {"Ti": "8 Ni (2 at 2.56, 4 at 2.64 and 2 at 2.70 Å) and 4 Au (2 at 2.68 and 2 at 2.73 Å) [anticuboctahedron]", "Ni": "4 Ti (1 at 2.56, 2 at 2.64 and 1 at 2.70 Å), 4 Au (1 at 2.59, 2 at 2.64 and 1 at 2.69 Å) and 4 Ni (2 at 2.65, 1 at 2.66 and 1 at 2.70 Å) [anticuboctahedron]", "Au": "8 Ni (2 at 2.59, 4 at 2.64 and 2 at 2.69 Å) and 4 Ti (2 at 2.68 and 2 at 2.73 Å) [anticuboctahedron]"}, "shortest_distances_of_other_pairs_Å": {"Au–Au": 3.82, "Ti–Ti": 3.84}, "lowest_mixture_of_other_formulas": [{"formula": "TiNi3", "space_group": "P6_3/mmc", "share_of_atoms": 0.667, "formation_energy_eV_per_atom": -0.465, "structure_is_from": "the Materials Project"}, {"formula": "TiAu4", "space_group": "I4/m", "share_of_atoms": 0.208, "formation_energy_eV_per_atom": -0.305, "structure_is_from": "the Materials Project"}, {"formula": "TiAu2", "space_group": "Cmcm", "share_of_atoms": 0.125, "formation_energy_eV_per_atom": -0.489, "structure_is_from": "our own calculations"}], "energy_above_that_mixture_meV_per_atom": 79}, "notes_on_the_results": {"notes": ["The relaxed crystal is itself among the listed phases, one built by analogy.", "No lower state came from starting with parallel or opposed spins."]}, "run_times": {"relaxation_and_ground_state": ["The learned potential PET-OMat, first guess at the structure, which DFT may not use (8 atoms): 7 s on 4 vCPUs (Intel Xeon).", "Our DFT code, r²SCAN single point, 10 runs (8 atoms): from 10 s (300 k-points, light settings) to 26 s (300 k-points, spin-polarised, light settings) on 4 vCPUs, summing to 2.8 min.", "Our DFT code, r²SCAN single point, 2 runs (16 atoms, 150 k-points, spin-polarised, light settings): 7 to 15 s each on 16 vCPUs (AMD EPYC).", "Our DFT code, r²SCAN relaxation (8 atoms, 360 k-points, 5 steps): 7 s on 16 vCPUs (AMD EPYC).", "Our DFT code, r²SCAN single point with band energies (8 atoms, 420 k-points, bands at 354 k-points): 8 s on 16 vCPUs (AMD EPYC).", "Our DFT code, r²SCAN single point with density of states (8 atoms, 216 k-points, 1,728-point k-mesh for the density of states): 16 s on 16 vCPUs (Intel Xeon).", "Our DFT code, r²SCAN+SOC single point with density of states (8 atoms, 216 k-points, 1,728-point k-mesh for the density of states): 32 s on 16 vCPUs (AMD EPYC).", "Together these used 34 vCPU-minutes."]}}